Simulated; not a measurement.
{"formula": "KAuSe5", "space_group": "Ibam", "property": "orbital make-up of the electronic states", "method": {"name": "r²SCAN+rVV10, with Löwdin's projections of the states", "program": "our DFT code", "known_error": "In our tests on 61 crystals, our DFT code and VASP agreed within 0.05 eV on a centre and 1 point on a share nine times in ten, but another choice of orbitals often changes a share by 10 to 60% of itself, and typically moves a centre by 0.1 eV, or by 0.3 for an early metal's d and 0.7 for a metal's p."}, "notes": ["Our DFT code projects the states on free atoms' orbitals, made orthogonal by Löwdin's method, and our own script averages over energy, so counts and shares are approximate.", "A shell's centre is the mean energy of the middle 80% of its filled states, over all its element's atoms, and its marks are the means around their 10% and 90% points. Its count includes its share of the bonds, so a formally empty shell has one too.", "Energies are from the valence-band top, and states are counted down to −12 eV, or −17 for K 3p and Se 4p. A shell may have gaps between its marks, so its centre is a mean and needn't be a level. Weight in a distant band can pull a mark far out, and the centre too.", "The shares of the highest filled and the lowest empty state are means over any states that are degenerate with them. Those within 0.3 eV can differ, since a flatter band nearby can outweigh that state.", "The rest of the states lies in shells that aren't named, such as most elements' outer s, or in no orbital, as between the atoms. Most metals' empty p shells aren't projected on, so their neighbours' counts and shares take in part of that weight.", "These states are calculated without spin–orbit coupling, which would split Au 5d and Se 4p.", "The remaining notes are on the crystal's structure and ground state.", "The gap in r²SCAN+rVV10 is typically 20 to 30% too narrow, by our tests."], "values": {"filled_shells": {"K 3p": {"electrons_per_atom": 6.0, "centre_eV": -13.26, "lower_mark_eV": -13.4, "upper_mark_eV": -13.0}, "Au 5d": {"electrons_per_atom": 9.6, "centre_eV": -2.97, "lower_mark_eV": -4.6, "upper_mark_eV": -1.4}, "Se 4p": {"electrons_per_atom": 4.3, "centre_eV": -2.76, "lower_mark_eV": -6.4, "upper_mark_eV": -0.4}}, "shares_within_0.3_eV_of_the_valence_band_top_percent": {"Se 4p": 76, "Au 5d": 13, "the rest": 11}, "shares_within_0.3_eV_of_the_conduction_band_bottom_percent": {"Se 4p": 78, "Au 5d": 4, "the rest": 18}, "shares_of_the_highest_filled_state_percent": {"Se 4p": 62, "Au 5d": 19, "the rest": 19}, "shares_of_the_lowest_empty_state_percent": {"Se 4p": 78, "Au 5d": 3, "the rest": 19}}, "structure": {"cell": {"a": 8.509, "b": 11.302, "c": 16.48}, "sites": [["K", "4a", 0, 0, 0.25], ["K", "4d", 0.5, 0, 0], ["Au", "8g", 0, 0.3701, 0.25], ["Se", "8j", 0.0606, 0.1502, 0], ["Se", "16k", 0.2114, 0.3715, 0.1507], ["Se", "16k", 0.2262, 0.1693, 0.1138]], "relaxed_in": "r²SCAN+rVV10", "starting_structure": "a measured one from the Crystallography Open Database"}, "ground_state": {"method": "r²SCAN+rVV10", "program": "our DFT code", "energy_above_hull_meV_per_atom": 17, "magnetic_order": "none"}, "notes_on_the_results": {"notes": ["The highest energy at which K 3p holds most of the states is −13.10 eV, with no empty range between that and the next filled states."]}, "run_times": {"this_property": ["Our DFT code, r²SCAN+rVV10 single point with density of states (28 atoms, 4×4×4 k-mesh, 8×8×8 k-mesh for the density of states): 2.0 min on 16 vCPUs (AMD EPYC)."]}}